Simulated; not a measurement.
{"series": "Bi adatoms on faces of Fe", "what_changes": "the face", "about": "These values are gathered from the members' own records, and the series may have further members that aren't given here. A pair of members is compared in the methods that have both. The methods disagree on it if two put it in opposite orders, each by more than any stated margin, and it's otherwise too close to tell if one is within that margin. Signs are counted likewise. A percentage is null where the mean size is within the margin. Agreement between methods doesn't show that they're right.", "quantities": [{"quantity": "barrier for hopping, in the easiest direction, in eV", "methods_and_checks": ["Plane-wave PAW in the DFT code. Sites and paths were searched on a learned potential that was corrected to each member's first method, and were converged in every semilocal one, while any hybrid's values are single points. A barrier for hopping is the highest saddle on the lowest route that was found from the adatom's lowest site to a copy of it, less that site's energy. On flat faces, mostly of metals, r²SCAN+rVV10's barriers have a median error of 26% against 87 measurements, which misses our mark of 20%."], "members": [{"member": "Fe(100)", "RPBE": 0.676, "r²SCAN+rVV10": 1.008}, {"member": "Fe(110)", "RPBE": 0.193, "r²SCAN+rVV10": 0.23}], "agreement": {"margin": 0.02, "r²SCAN+rVV10 against RPBE": {"on_each_member's_sign": {"agree": 2, "disagree": 0}, "on_each_pair's_order": {"agree": 1, "disagree": 0}, "mean_difference": 0.184, "mean_absolute_difference_as_percent_of_the_mean_size": 42.5, "mean_absolute_difference_in_changes_between_members_as_percent_of_their_mean_size": 61.1}}}, {"quantity": "adsorption energy, in eV", "methods_and_checks": ["Plane-wave PAW in the DFT code. Sites and paths were searched on a learned potential that was corrected to each member's first method, and were converged in every semilocal one, while any hybrid's values are single points. An adsorption energy is from the clean slab and the free atom, and is negative where the atom binds. Against 26 measured adsorption energies of metal atoms, nearly all on metals, r²SCAN+rVV10's median error is 26% (0.53 eV; always guessing the measured median gives 15%), and it binds too strongly in 21. That misses our mark of 10%."], "members": [{"member": "Fe(100)", "RPBE": -3.347, "r²SCAN+rVV10": -4.039}, {"member": "Fe(110)", "RPBE": -3.424, "r²SCAN+rVV10": -4.057}], "agreement": {"margin": 0.02, "r²SCAN+rVV10 against RPBE": {"on_each_member's_sign": {"agree": 2, "disagree": 0}, "on_each_pair's_order": {"agree": 0, "disagree": 0, "too_close_to_tell": 1}, "mean_difference": -0.663, "mean_absolute_difference_as_percent_of_the_mean_size": 19.6, "mean_absolute_difference_in_changes_between_members_as_percent_of_their_mean_size": 76.6}}}]}